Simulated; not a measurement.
{"formula": "Ru2CrGa", "space_group": "Fm-3m", "property": "a calculation that gave no result", "of": {"calculation": "small strains"}, "method": {"name": "small strains, for the crystal as relaxed in r²SCAN", "program": "The DFT code for the ground state"}, "notes": ["The remaining notes are on the crystal's structure and ground state.", "r²SCAN can give a metal moments that are too large, or that the real one lacks, and can choose the wrong order."], "caution": "The crystal's structure or ground state is in some doubt; see the notes after the results.", "structure": {"cell": {"a": 5.96}, "sites": [["Ru", "8c", 0.25, 0.25, 0.25], ["Cr", "4a", 0, 0, 0], ["Ga", "4b", 0.5, 0.5, 0.5]], "relaxed_in": "r²SCAN", "starting_structure": "a calculated one from the Open Quantum Materials Database"}, "ground_state": {"method": "r²SCAN", "program": "dft", "energy_above_hull_meV_per_atom": 0, "magnetic_order": "antiferromagnetic"}, "notes_on_the_results": {"notes": ["A strained cell's electrons did not reach self-consistency.", "The remaining notes are on the crystal's structure and ground state.", "In its magnetic order, a distortion strains the crystal by up to 0.3%, which is averaged out in the structure that is given."]}, "run_times": {"this_calculation": ["r²SCAN relaxation in a fixed cell for the elastic constants, 4 runs (8 atoms, 3,072 k-points, spin-polarised): from 34 s (1 step) to 2.0 min (3 steps) on 16 vCPUs (AMD EPYC), summing to 5.2 min.", "r²SCAN relaxation in a fixed cell for the elastic constants (8 atoms, 3,072 k-points, spin-polarised, 3 steps): 7.6 min on 16 vCPUs (AMD EPYC).", "r²SCAN relaxation in a fixed cell for the elastic constants, with its SCF unconverged, 4 runs (8 atoms, 3,072 k-points, spin-polarised): 9.9 to 25 min each on 16 vCPUs (AMD EPYC), summing to 67 min.", "Together these used 21 vCPU-hours."]}}